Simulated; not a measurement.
{"what": "the Al 2p and O 1s XPS lines at a defect", "defect": "a vacancy of O", "place": "5.2 Å into the amorphous Al₂O₃ from interface 1, amorphous Al₂O₃ under amorphous SiO₂", "stack": "amorphous Al₂O₃ on amorphous SiO₂", "series": ["XPS lines: the O vacancy in a stack of amorphous Al₂O₃ on amorphous SiO₂, by its depth at interface 1, amorphous Al₂O₃ under amorphous SiO₂"], "model": "The clean cell has 235 atoms and is 11.0 × 11.0 Å in the plane. It repeats 11 Å of amorphous Al₂O₃ and 13 Å of amorphous SiO₂, with no vacuum. The periodic stack has 11 Å of amorphous Al₂O₃ and 13 Å of amorphous SiO₂, with two abrupt interfaces and no hydrogen. Both glasses were melted and quenched together, with walls to keep their cations from mixing, on the learned potential NEP89, and then annealed on the learned potential PET-MAD, while a restraint kept the layers from polarising along the normal. This one was chosen from 8 that r²SCAN relaxed, by their energies, gaps, built-in fields and odd coordinations. r²SCAN aged it by keeping whichever of 140 local disturbances lowered it, and relaxed its atoms and its period at a fixed area. It is one model of many possible local structures.", "method": "XPS binding energies by ΔSCF in VASP 6.6.1, with plane waves to 420 eV and PAW potentials, in the screened hybrid HSE06, the meta-GGA r²SCAN and the GGA PBEsol, each self-consistent. A binding energy is the total energy with one core electron taken from one atom, less the ground state's, with the atoms held. The valence electrons relax about the hole. The hole is spherical and has no spin, and the other core electrons are frozen, so there are no multiplets, spin–orbit splittings, satellites or widths. The structures were relaxed beforehand in our DFT code's HSE06. The runs have the one k-point (¼, ¼, ¼). The electron leaves the cell, and the hole's periodic images are removed by this study's own solution of Komsa and Pasquarello's model, with the layers' calculated optical permittivities. That leaves a lone hole at its nearest interface, with the thick layer on each side going on for ever, and with any layer of under 8.5 Å between them as it is. No layer has free carriers. The defect has the lowest form that a search found near its site, from starts that were built by rule or proposed by learned potentials. It's named as it was built, and its bonds show what it became. Only a few of the added and near atoms have a hole. Most near ones were picked for a bond to an added atom or for the largest change of their potential in our DFT code, so they aren't typical. Each charge has the spin that a search for lower electronic states found in our DFT code, and keeps it with the hole. Of the charges that stayed at the defect, those given are up to three that HSE06 has lowest as the Fermi level crosses the gap of amorphous Al₂O₃, with the one at its top, and the neutral one of a bare O vacancy. None under −4 was tried, and those over +4 only for some impurities and added protons. The defect's own images are removed by that model too, with static permittivities, and its cell is lined up with the clean stack at the far atoms. The PAW files are Al_GW, O and Si_GW. VASP's warning from BRMIX comes once, as a charged cell's run starts from neutral atoms' densities, and is harmless there. Where mixing didn't settle, a run went on by direct minimisation, and any error from FEXCP is that first try's.", "known_errors": "Against measurements, this study's HSE06 values (r²SCAN's at metals) were off on average by 0.32 eV (28.4%) in 55 shifts of atoms at interfaces or defects (with the right sign in 50 of the 51 of 0.3 eV or more), 0.33 eV (12.1%) in 16 shifts between layers (with the right sign in 16 of the 16 of 0.3 eV or more) and 0.42 eV (42% of a typical shift of 1 eV) in 38 lines counted from another element's or from a metal's Fermi level. Our marks are 25% with nine right signs in ten for each of the first two groups, and 0.5 eV for the third. By those, the first misses. Without GeO₂'s values, whose miss led us to change Ge's PAW file, the first group was 0.29 eV (26.6%) off, and the first misses. 49 more measured values have no calculated one. A measured peak's assignment to a bonding is itself often inferred, and some were measured on another shell, as Ga's and Ge's 3d. Of the shifts in the first two groups, O's 12 were 0.50 eV (32.1%) off. As a test of the frozen core, HSE06's shifts between gas molecules were set against all-electron ΔSCF in PySCF: Al 2p was, on average over 2 shifts, 0.15 eV (12%) off; O 1s was, on average over 15 shifts, 0.02 eV (1%) off. In r²SCAN, a cell of twice the area moved six shifts in three clean stacks by up to 0.04 eV (4% of a shift of 1 eV), and a 4 × 4 mesh of k-points by up to 0.01. A shift between two layers includes this model's interface dipole. Its error can only be judged from the band offsets, which have the functional's own error too. Over this study's defects the size checks average 0.02, 0.03 and 0.07 eV at charges 0, ±1 and ±2 (about 9, 3 and 6% of the initial-state changes), though far-reaching forms have none. At ±3 and ±4, where few have one, the correction for the defect's images averages 0.4 eV (25%). No higher charge has one, so those are the least sure. ", "notes": ["With the defect in charge +2, 18 bonds beyond the defect's own atoms have formed or broken, so the changes include a rearrangement of the stack."], "conventions": "A shift is positive where the binding energy is higher, and counts from a layer's mean line in the clean stack: Al 2p and O 1s from that of the amorphous Al₂O₃. A mean line is that of the layer's regular inner atoms, with their mean initial state and the mean screening of up to three of them. A shift's initial-state part is that of the core's Kohn–Sham level in the ground state, and its final-state part is the rest, which comes from how the hole is screened. Each binding energy is calculated as a difference from the same line in a gas, and put on an absolute scale by the measured Al 2p at 79.33 eV in Al(C₅H₇O₂)₃ (as given in Schaaf, Lawrence Berkeley Laboratory preprint LBL-4176, 1975, on an old scale that is probably about 0.2 eV low) and O 1s at 539.9 eV in H₂O (as given in Huang, J. Chem. Theory Comput., 20, 7990, 2024). A shift uses no measured value. The valence edge of amorphous Al₂O₃ is its bulk's, at the layer's middle in the clean stack, in each functional's own bands, and a crystal's includes spin–orbit coupling. Its distance from this cell's last filled level is our DFT code's, with r²SCAN's for PBEsol. A measurement from the Fermi level is higher by that level's height over the edge. An IAO charge is an atom's charge in our DFT code's intrinsic atomic orbitals, in HSE06, without the hole. Atoms keep their numbers in the clean stack. A depth counts from the plane that divides two layers, which an interface's own atoms can lie on either side of. Interface 1 is amorphous Al₂O₃ under amorphous SiO₂. Interface 2 is amorphous Al₂O₃ over amorphous SiO₂. Added atoms follow the last. A change is an atom's binding energy with the defect, less its own in the clean stack. Places in Å count from the defect's centre, with z across the layers. A size check is what a cell of twice the area, relaxed again, would add to a line's initial-state part, going by the potential at that atom in our DFT code's HSE06. The values don't include it.", "mean_lines_of_the_clean_stack": [{"line": "Al 2p", "layer": "amorphous Al₂O₃", "inner_atoms": 24, "of_which_a_hole_counts_in_the_mean": 3, "shift_eV": "the zero", "Al 2p binding energy from the valence edge of amorphous Al₂O₃, eV": {"HSE06": 72.06, "r²SCAN": 72.88, "PBEsol": 73.17}, "standard_deviation_of_their_initial_state_shifts_in_PBEsol_eV": 0.43, "slope_of_the_layer's_initial_state_shifts_along_z_in_PBEsol_eV_per_nm": -0.09, "part of the line that is screening by the other layers, in the continuum model, eV": 0.03}, {"line": "O 1s", "layer": "amorphous Al₂O₃", "inner_atoms": 36, "of_which_a_hole_counts_in_the_mean": 3, "shift_eV": "the zero", "O 1s binding energy from the valence edge of amorphous Al₂O₃, eV": {"HSE06": 528.57, "r²SCAN": 529.46, "PBEsol": 529.8}, "standard_deviation_of_their_initial_state_shifts_in_PBEsol_eV": 0.51, "slope_of_the_layer's_initial_state_shifts_along_z_in_PBEsol_eV_per_nm": -0.09, "part of the line that is screening by the other layers, in the continuum model, eV": 0.03}, {"line": "O 1s", "layer": "amorphous SiO₂", "inner_atoms": 33, "of_which_a_hole_counts_in_the_mean": 3, "shift_eV": {"HSE06": 0.68, "r²SCAN": 0.68, "PBEsol": 0.68}, "O 1s binding energy from the valence edge of amorphous Al₂O₃, eV": {"HSE06": 529.25, "r²SCAN": 530.14, "PBEsol": 530.48}, "standard_deviation_of_their_initial_state_shifts_in_PBEsol_eV": 0.16, "slope_of_the_layer's_initial_state_shifts_along_z_in_PBEsol_eV_per_nm": -0.02, "part of the line that is screening by the other layers, in the continuum model, eV": -0.04}], "the_same_atoms_in_the_clean_stack": [{"atom": "Al30", "place": "3.8 Å into the amorphous Al₂O₃ from interface 1", "bonds_angstrom": {"O177": 1.75, "O96": 1.84, "O60": 1.851, "O194": 1.99, "O175": 2.023}, "iao_charge": 1.33, "Al 2p shift, eV": {"HSE06": 0.4, "r²SCAN": 0.4, "PBEsol": 0.35}, "parts_of_PBEsol's_shift_eV": {"initial_state": 0.37, "final_state": -0.02}}, {"atom": "O96", "place": "2.9 Å into the amorphous Al₂O₃ from interface 1", "bonds_angstrom": {"Al38": 1.751, "Al13": 1.755, "Al30": 1.84}, "bond_angles_degrees": [99, 115, 138], "iao_charge": -0.89, "O 1s shift, eV": {"HSE06": 0.58, "r²SCAN": 0.58, "PBEsol": 0.55}, "parts_of_PBEsol's_shift_eV": {"initial_state": 0.45, "final_state": 0.1}}, {"atom": "Al44", "place": "5.4 Å into the amorphous Al₂O₃ from interface 1", "bonds_angstrom": {"O167": 1.723, "O223": 1.75, "O212": 1.787, "O56": 1.828}, "iao_charge": 1.36, "Al 2p shift, eV": {"HSE06": 0.55, "r²SCAN": 0.52, "PBEsol": 0.52}, "parts_of_PBEsol's_shift_eV": {"initial_state": 0.47, "final_state": 0.05}}, {"atom": "O81", "place": "5.3 Å into the amorphous Al₂O₃ from interface 1", "bonds_angstrom": {"Al26": 1.776, "Al20": 1.792, "Al36": 1.853}, "bond_angles_degrees": [107, 122, 131], "iao_charge": -0.89, "O 1s shift, eV": {"HSE06": 0.13, "r²SCAN": 0.13, "PBEsol": 0.11}, "parts_of_PBEsol's_shift_eV": {"initial_state": 0.11, "final_state": 0.0}}], "with_the_defect": [{"charge": "+2", "net_spin_moment_mu_B": 0, "place": "5.2 Å into the amorphous Al₂O₃ from interface 1", "new_bonds_angstrom": {"Al4–O196": 2.21, "Al11–O121": 2.02, "Al13–O73": 1.88, "Al13–O178": 1.81, "Al14–O99": 2.22, "Al15–O217": 1.84, "Al16–O123": 2.02, "Al19–O188": 1.9, "Al27–O67": 1.99, "Al29–O92": 2.19, "Al32–O118": 1.97, "Al33–O113": 1.98, "Al33–O125": 1.9, "Al36–O75": 1.93, "Al36–O96": 1.88, "Al41–O92": 1.96}, "broken_bonds_angstrom": {"Al4–O178": 2.97, "Al13–O96": 3.32, "Al33–O75": 2.8, "Al36–O73": 3.05, "Al49–O188": 2.62}, "atoms_with_a_hole": [{"atom": "Al30", "which": "2.6 Å from the defect's centre", "place": "3.3 Å into the amorphous Al₂O₃ from interface 1", "bonds_angstrom": {"O60": 1.765, "O177": 1.768, "O194": 1.786, "O96": 1.813}, "iao_charge": 1.37, "Al 2p shift, eV": {"HSE06": 0.88, "r²SCAN": 0.86, "PBEsol": 0.83}, "parts_of_PBEsol's_shift_eV": {"initial_state": 0.77, "final_state": 0.06}, "change_eV": {"HSE06": 0.47, "r²SCAN": 0.46, "PBEsol": 0.48}, "parts_of_PBEsol's_change_eV": {"initial_state": 0.4, "final_state": 0.08}}, {"atom": "O96", "which": "1.8 Å from the defect's centre", "place": "3.6 Å into the amorphous Al₂O₃ from interface 1", "bonds_angstrom": {"Al30": 1.813, "Al38": 1.84, "Al36": 1.882}, "bond_angles_degrees": [112, 118, 129], "iao_charge": -0.88, "O 1s shift, eV": {"HSE06": 1.52, "r²SCAN": 1.52, "PBEsol": 1.43}, "parts_of_PBEsol's_shift_eV": {"initial_state": 1.53, "final_state": -0.1}, "change_eV": {"HSE06": 0.95, "r²SCAN": 0.94, "PBEsol": 0.88}, "parts_of_PBEsol's_change_eV": {"initial_state": 1.08, "final_state": -0.2}}, {"atom": "Al44", "which": "3.0 Å from the defect's centre", "place": "5.4 Å into the amorphous Al₂O₃ from interface 1", "bonds_angstrom": {"O223": 1.745, "O167": 1.746, "O212": 1.783, "O56": 1.837}, "iao_charge": 1.32, "Al 2p shift, eV": {"HSE06": 0.89, "r²SCAN": 0.87, "PBEsol": 0.85}, "parts_of_PBEsol's_shift_eV": {"initial_state": 0.85, "final_state": 0.0}, "change_eV": {"HSE06": 0.35, "r²SCAN": 0.35, "PBEsol": 0.33}, "parts_of_PBEsol's_change_eV": {"initial_state": 0.38, "final_state": -0.05}}, {"atom": "O81", "which": "2.6 Å from the defect's centre", "place": "5.3 Å into the amorphous Al₂O₃ from interface 1", "bonds_angstrom": {"Al20": 1.724, "Al26": 1.758, "Al36": 1.913}, "bond_angles_degrees": [94, 127, 135], "iao_charge": -0.9, "O 1s shift, eV": {"HSE06": 0.63, "r²SCAN": 0.62, "PBEsol": 0.6}, "parts_of_PBEsol's_shift_eV": {"initial_state": 0.55, "final_state": 0.05}, "change_eV": {"HSE06": 0.5, "r²SCAN": 0.49, "PBEsol": 0.48}, "parts_of_PBEsol's_change_eV": {"initial_state": 0.43, "final_state": 0.05}}], "near_atoms_angstrom": {"O96": [-0.88, 0.0, 1.58], "Al36": [-1.94, 0.23, 0.04], "O191": [-1.19, 0.35, -1.73], "Al25": [0.44, -0.21, -2.09], "Al30": [-0.26, -1.67, 1.93], "O230": [0.17, -1.88, -1.81], "O81": [-1.58, 2.1, -0.12], "O72": [-2.11, -1.59, -0.24], "O167": [2.1, 0.29, -1.63], "O177": [0.13, -2.87, 0.69], "Al44": [3.0, -0.1, -0.19], "O95": [1.33, 2.64, -0.66], "Al18": [-0.92, -2.8, -0.78], "Al20": [-0.19, 3.1, 0.13], "O56": [2.71, 1.06, 1.21], "Al38": [-0.88, 1.48, 2.67], "O60": [1.42, -1.56, 2.49]}, "PBEsol's initial-state changes of the near atoms' lines, with no hole, eV": {"O96 1s": 1.08, "Al36 2p": 1.32, "O191 1s": 1.05, "Al25 2p": 0.79, "Al30 2p": 0.4, "O230 1s": 1.31, "O81 1s": 0.43, "O72 1s": 1.04, "O167 1s": 1.03, "O177 1s": 1.07, "Al44 2p": 0.38, "O95 1s": 0.53, "Al18 2p": 1.33, "Al20 2p": 0.19, "O56 1s": 0.62, "Al38 2p": 1.15, "O60 1s": 0.27}}, {"charge": "0", "net_spin_moment_mu_B": 0, "place": "5.2 Å into the amorphous Al₂O₃ from interface 1", "atoms_with_a_hole": [{"atom": "Al30", "which": "2.3 Å from the defect's centre", "place": "3.6 Å into the amorphous Al₂O₃ from interface 1", "bonds_angstrom": {"O177": 1.728, "O96": 1.821, "O60": 1.829, "O194": 1.855}, "iao_charge": 1.27, "Al 2p shift, eV": {"HSE06": 0.02, "r²SCAN": -0.04, "PBEsol": -0.04}, "parts_of_PBEsol's_shift_eV": {"initial_state": 0.42, "final_state": -0.46}, "change_eV": {"HSE06": -0.38, "r²SCAN": -0.44, "PBEsol": -0.4}, "parts_of_PBEsol's_change_eV": {"initial_state": 0.04, "final_state": -0.44}, "size_check_eV": 0.01}, {"atom": "O96", "which": "2.6 Å from the defect's centre", "place": "2.9 Å into the amorphous Al₂O₃ from interface 1", "bonds_angstrom": {"Al38": 1.764, "Al13": 1.772, "Al30": 1.821}, "bond_angles_degrees": [95, 115, 140], "iao_charge": -0.89, "O 1s shift, eV": {"HSE06": 0.64, "r²SCAN": 0.62, "PBEsol": 0.59}, "parts_of_PBEsol's_shift_eV": {"initial_state": 0.73, "final_state": -0.14}, "change_eV": {"HSE06": 0.06, "r²SCAN": 0.05, "PBEsol": 0.04}, "parts_of_PBEsol's_change_eV": {"initial_state": 0.28, "final_state": -0.24}, "size_check_eV": 0.0}, {"atom": "Al44", "which": "3.0 Å from the defect's centre", "place": "5.4 Å into the amorphous Al₂O₃ from interface 1", "bonds_angstrom": {"O167": 1.714, "O223": 1.755, "O212": 1.796, "O56": 1.83}, "iao_charge": 1.34, "Al 2p shift, eV": {"HSE06": 0.33, "r²SCAN": 0.3, "PBEsol": 0.29}, "parts_of_PBEsol's_shift_eV": {"initial_state": 0.4, "final_state": -0.11}, "change_eV": {"HSE06": -0.21, "r²SCAN": -0.22, "PBEsol": -0.23}, "parts_of_PBEsol's_change_eV": {"initial_state": -0.07, "final_state": -0.16}, "size_check_eV": 0.0}, {"atom": "O81", "which": "2.5 Å from the defect's centre", "place": "5.3 Å into the amorphous Al₂O₃ from interface 1", "bonds_angstrom": {"Al26": 1.782, "Al20": 1.815, "Al36": 1.836}, "bond_angles_degrees": [108, 121, 131], "iao_charge": -0.9, "O 1s shift, eV": {"HSE06": -0.18, "r²SCAN": -0.17, "PBEsol": -0.14}, "parts_of_PBEsol's_shift_eV": {"initial_state": 0.16, "final_state": -0.3}, "change_eV": {"HSE06": -0.31, "r²SCAN": -0.3, "PBEsol": -0.26}, "parts_of_PBEsol's_change_eV": {"initial_state": 0.05, "final_state": -0.31}, "size_check_eV": 0.02}], "near_atoms_angstrom": {"Al25": [0.31, -0.24, -1.83], "Al36": [-2.01, -0.1, -0.4], "Al20": [-0.14, 2.12, 0.14], "Al30": [-0.07, -1.61, 1.58], "O81": [-1.89, 1.7, -0.06], "O96": [-1.08, -0.27, 2.3], "O191": [-1.55, 0.02, -2.12], "O72": [-1.85, -1.92, -0.12], "O230": [0.3, -1.99, -1.83], "O167": [2.15, 0.23, -1.69], "O70": [0.26, 2.14, 1.92], "O177": [0.44, -2.89, 0.55], "Al44": [3.0, 0.02, -0.22], "O95": [1.47, 2.64, -0.76], "O60": [1.6, -1.44, 2.32], "Al18": [-0.73, -3.1, -0.84], "O56": [2.85, 1.2, 1.17]}, "PBEsol's initial-state changes of the near atoms' lines, with no hole, eV": {"Al25 2p": -0.08, "Al36 2p": 0.02, "Al20 2p": -0.18, "Al30 2p": 0.04, "O81 1s": 0.05, "O96 1s": 0.28, "O191 1s": 0.0, "O72 1s": 0.21, "O230 1s": 0.03, "O167 1s": -0.17, "O70 1s": -0.01, "O177 1s": 0.22, "Al44 2p": -0.07, "O95 1s": -0.22, "O60 1s": 0.1, "Al18 2p": 0.09, "O56 1s": -0.02}}, {"charge": "−2", "net_spin_moment_mu_B": 0, "place": "5.2 Å into the amorphous Al₂O₃ from interface 1", "new_bonds_angstrom": {"Al5–O89": 1.83, "Al30–Al44": 2.67, "Al51–O191": 1.92}, "broken_bonds_angstrom": {"Al25–O191": 3.28, "Al30–O194": 3.31, "Al37–O197": 2.85}, "atoms_with_a_hole": [{"atom": "Al30", "which": "1.6 Å from the defect's centre", "place": "4.0 Å into the amorphous Al₂O₃ from interface 1", "bonds_angstrom": {"O177": 1.776, "O60": 1.841, "O96": 1.863, "Al44": 2.667}, "iao_charge": 0.86, "Al 2p shift, eV": {"HSE06": -2.11, "r²SCAN": -2.15, "PBEsol": -1.9}, "parts_of_PBEsol's_shift_eV": {"initial_state": -1.31, "final_state": -0.59}, "change_eV": {"HSE06": -2.51, "r²SCAN": -2.55, "PBEsol": -2.25}, "parts_of_PBEsol's_change_eV": {"initial_state": -1.68, "final_state": -0.57}}, {"atom": "O96", "which": "2.4 Å from the defect's centre", "place": "2.9 Å into the amorphous Al₂O₃ from interface 1", "bonds_angstrom": {"Al38": 1.766, "Al13": 1.775, "Al30": 1.863}, "bond_angles_degrees": [112, 123, 123], "iao_charge": -0.89, "O 1s shift, eV": {"HSE06": -0.26, "r²SCAN": -0.24, "PBEsol": -0.25}, "parts_of_PBEsol's_shift_eV": {"initial_state": -0.16, "final_state": -0.09}, "change_eV": {"HSE06": -0.84, "r²SCAN": -0.82, "PBEsol": -0.8}, "parts_of_PBEsol's_change_eV": {"initial_state": -0.61, "final_state": -0.19}}, {"atom": "Al44", "which": "2.7 Å from the defect's centre", "place": "5.3 Å into the amorphous Al₂O₃ from interface 1", "bonds_angstrom": {"O167": 1.75, "O223": 1.818, "O56": 1.941, "O212": 1.944, "Al30": 2.667}, "iao_charge": 1.02, "Al 2p shift, eV": {"HSE06": -1.61, "r²SCAN": -1.64, "PBEsol": -1.48}, "parts_of_PBEsol's_shift_eV": {"initial_state": -0.82, "final_state": -0.66}, "change_eV": {"HSE06": -2.16, "r²SCAN": -2.16, "PBEsol": -2.0}, "parts_of_PBEsol's_change_eV": {"initial_state": -1.29, "final_state": -0.71}}, {"atom": "O81", "which": "2.6 Å from the defect's centre", "place": "5.4 Å into the amorphous Al₂O₃ from interface 1", "bonds_angstrom": {"Al26": 1.779, "Al20": 1.828, "Al36": 1.879}, "bond_angles_degrees": [114, 118, 127], "iao_charge": -0.9, "O 1s shift, eV": {"HSE06": -0.83, "r²SCAN": -0.83, "PBEsol": -0.78}, "parts_of_PBEsol's_shift_eV": {"initial_state": -0.43, "final_state": -0.35}, "change_eV": {"HSE06": -0.96, "r²SCAN": -0.96, "PBEsol": -0.9}, "parts_of_PBEsol's_change_eV": {"initial_state": -0.54, "final_state": -0.36}}], "near_atoms_angstrom": {"Al30": [0.59, -0.97, 1.19], "Al25": [0.43, -0.16, -1.74], "Al20": [-0.25, 2.18, 0.0], "Al36": [-2.21, -0.13, -0.74], "O96": [-0.8, -0.37, 2.27], "O81": [-1.99, 1.65, -0.18], "O230": [0.31, -1.93, -1.79], "O72": [-1.95, -1.87, -0.3], "Al44": [2.72, -0.01, -0.09], "O177": [0.32, -2.67, 0.75], "O70": [0.17, 2.16, 1.8], "O167": [2.21, 0.25, -1.75], "O95": [1.47, 2.61, -0.74], "Al18": [-0.72, -3.03, -0.74], "Al38": [-0.87, 1.28, 2.9], "O60": [1.91, -1.4, 2.4], "O56": [2.92, 1.31, 1.31]}, "PBEsol's initial-state changes of the near atoms' lines, with no hole, eV": {"Al30 2p": -1.68, "Al25 2p": -1.21, "Al20 2p": -0.48, "Al36 2p": -0.85, "O96 1s": -0.61, "O81 1s": -0.54, "O230 1s": -0.48, "O72 1s": -1.02, "Al44 2p": -1.29, "O177 1s": -0.59, "O70 1s": -0.55, "O167 1s": -1.09, "O95 1s": -0.69, "Al18 2p": -0.63, "Al38 2p": -0.54, "O60 1s": -0.87, "O56 1s": -1.22}}], "agreement_of_the_functionals_on_the_changes": {"margin": 0.1, "all methods": {"on_each_atom's_sign": {"agree": 11, "disagree": 0, "too_close_to_tell": 1}, "on_each_pair's_order": {"agree": 62, "disagree": 0, "too_close_to_tell": 4}}, "r²SCAN against HSE06": {"on_each_atom's_sign": {"agree": 11, "disagree": 0, "too_close_to_tell": 1}, "on_each_pair's_order": {"agree": 63, "disagree": 0, "too_close_to_tell": 3}, "mean_difference": -0.01, "mean_absolute_difference_as_percent_of_the_mean_size": 1.9, "mean_absolute_difference_in_changes_between_atoms_as_percent_of_their_mean_size": 1.9}, "PBEsol against HSE06": {"on_each_atom's_sign": {"agree": 11, "disagree": 0, "too_close_to_tell": 1}, "on_each_pair's_order": {"agree": 62, "disagree": 0, "too_close_to_tell": 4}, "mean_difference": 0.0342, "mean_absolute_difference_as_percent_of_the_mean_size": 7.7, "mean_absolute_difference_in_changes_between_atoms_as_percent_of_their_mean_size": 8.0}}, "median minutes for one hole on 32 CPUs, with each functional starting from the last one's orbitals": {"PBEsol": 2.7, "r²SCAN": 3.1, "HSE06": 12.8}, "run_times": ["single points of the ground state in VASP, in PBEsol, then r²SCAN, then HSE06, 4 runs (234 to 235 atoms): 858 to 1,848 s each on 32 vCPUs (AMD EPYC, Intel Xeon).", "single points with a core hole in VASP, in PBEsol, then r²SCAN, then HSE06, 25 runs (234 to 235 atoms): 792 to 1,622 s each on 32 vCPUs (AMD EPYC, Intel Xeon)."]}